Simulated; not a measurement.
{"formula": "Ca5Zr3F22", "space_group": "P2_12_12", "property": "relaxed structure and formation energy", "method": {"name": "r²SCAN", "program": "dft", "known_error": "On oxides and halides in our tests, it missed measured formation enthalpies by 0.07 eV per atom and volumes by 1% on average. Its competing phases and elements may have used any of our builds. Put on one zero, their energies agreed within 0.13 meV per atom in nine of ten, but about one magnetic run in fifty ended in another state."}, "notes": ["A learned potential took the relaxation's first steps, and DFT finished it. No distortion of lower symmetry was looked for, except any that an order of spins or orbitals brings, so the crystal may be unstable against one.", "The hull is built from a list of measured and predicted phases of these elements, in the same method. Most of those were relaxed by a learned potential and then loosely by DFT, which in a few left the potential's cell as it was.", "In our tests the cohesive energies of 22 transition metals missed by 0.4 eV per atom on average, and a compound carries its elements' errors in proportion.", "A label such as Ca1 counts that element's sites, in the structure's order.", "The formation energy is relative to fcc Ca, ω-Zr (lower in r²SCAN than its usual form) and F₂ molecules.", "Our list of phases has no other structure of this formula, so none was compared.", "The gap of a halide in r²SCAN is typically 25 to 35% too narrow, by our tests."], "values": {"formation_energy_eV_per_atom": -4.177, "energy_above_hull_meV_per_atom": 0, "cohesive_energy_eV_per_atom": 5.74, "band_gap_eV": 6.22, "gap_is_direct": true, "least_direct_gap_eV": 6.22, "density_g_per_cm3": 4.06, "volume_Å3_per_atom": 12.17, "magnetic_order": "none", "dimensions_of_bonding": 3, "is_polar": false, "nearest_neighbours_Å": {"Zr–F": 2.07, "Ca–F": 2.25}, "neighbours": {"Ca1 and Ca2": "8 F at 2.26 to 2.46 Å [more F from 3.11 Å]", "Ca3": "8 F at 2.28 to 2.58 Å [4 more F at 3.09 Å]", "Ca4": "9 F at 2.25 to 2.81 Å [2 more F at 3.18 Å]", "Zr1 and Zr2": "8 F at 2.07 to 2.22 Å [ZrF₈ square antiprism]", "F1, F2, F7, F8, F9 and F11": "1 Zr at 2.07 to 2.11 Å and 2 Ca at 2.32 to 2.46 Å", "F3 and F4": "1 Zr at 2.08 to 2.11 Å and 2 Ca (1 at 2.30 and 1 at 2.61 to 2.78 Å)", "F5 and F6": "2 Zr at 2.12 to 2.22 Å (143 to 161° apart) and 1 Ca at 2.58 to 2.81 Å", "F10": "3 Ca (1 at 2.25, 1 at 2.26 and 1 at 2.28 Å)"}, "shortest_distances_of_other_pairs_Å": {"Ca–Zr": 3.62, "Ca–Ca": 3.72}, "lowest_mixture_of_other_formulas": [{"formula": "CaZrF6", "space_group": "P2_1/m", "share_of_atoms": 0.8, "formation_energy_eV_per_atom": -4.149, "structure_is_from": "our own calculations"}, {"formula": "CaF2", "space_group": "Fm-3m", "share_of_atoms": 0.2, "formation_energy_eV_per_atom": -4.245, "structure_is_from": "the Materials Project"}], "energy_above_that_mixture_meV_per_atom": -9}, "measured": ["Measured at an unlisted temperature: a = 7.406 Å, b = 9.984 Å and c = 9.905 Å (Oudahmane et al., Acta Crystallographica E, 2012; COD 2234445). The relaxed volume is 0.3% smaller. In the measured cell, the relaxed fractional coordinates put every atom within 0.04 Å of its measured place.", "Measured: volume 12.21 Å³/atom (296 K, diffraction)."], "structure": {"cell": {"a": 7.387, "b": 9.993, "c": 9.893}, "sites": [["Ca", "2a", 0, 0, 0.0183], ["Ca", "2a", 0, 0, 0.4621], ["Ca", "2b", 0, 0.5, 0.9409], ["Ca", "4c", 0.2366, 0.2885, 0.2475], ["Zr", "2b", 0, 0.5, 0.5392], ["Zr", "4c", 0.2475, 0.2123, 0.7772], ["F", "4c", 0.0037, 0.1971, 0.8788], ["F", "4c", 0.0167, 0.6552, 0.1204], ["F", "4c", 0.0574, 0.8506, 0.2904], ["F", "4c", 0.0647, 0.1528, 0.6291], ["F", "4c", 0.0818, 0.6165, 0.3709], ["F", "4c", 0.0887, 0.3905, 0.7139], ["F", "4c", 0.2166, 0.0093, 0.8296], ["F", "4c", 0.2215, 0.6111, 0.605], ["F", "4c", 0.2254, 0.3939, 0.4684], ["F", "4c", 0.2385, 0.1127, 0.1053], ["F", "4c", 0.2409, 0.8515, 0.0671]], "relaxed_in": "r²SCAN", "before_relaxation": {"source": "a measured one from the Crystallography Open Database", "space_group": "P2_12_12", "cell": {"a": 7.406, "b": 9.984, "c": 9.905}, "sites": [["Ca", "2a", 0, 0, 0.0223], ["Ca", "2a", 0, 0, 0.4624], ["Ca", "2b", 0, 0.5, 0.9449], ["Ca", "4c", 0.2398, 0.2887, 0.2481], ["Zr", "2b", 0, 0.5, 0.5387], ["Zr", "4c", 0.2481, 0.2121, 0.7765], ["F", "4c", 0.0064, 0.1957, 0.8785], ["F", "4c", 0.0167, 0.6576, 0.1229], ["F", "4c", 0.0603, 0.8514, 0.2915], ["F", "4c", 0.0662, 0.1504, 0.6301], ["F", "4c", 0.0833, 0.6171, 0.3717], ["F", "4c", 0.0883, 0.3883, 0.7118], ["F", "4c", 0.2205, 0.0104, 0.8305], ["F", "4c", 0.221, 0.6099, 0.6049], ["F", "4c", 0.2242, 0.3937, 0.4672], ["F", "4c", 0.2405, 0.1128, 0.1058], ["F", "4c", 0.241, 0.8514, 0.0688]]}}, "notes_on_the_results": {"notes": ["Through its 8 to 9 F, each Ca shares a face with 0 to 1 Zr, edges with 2 to 4 Ca and 2 to 3 Zr, and corners with 0 to 4 Ca and 2 to 4 Zr. Through its 8 F, Zr1 shares edges with 5 Ca, and corners with 2 Ca and 4 Zr. Through its 8 F, Zr2 shares a face with 1 Ca, edges with 3 Ca, and corners with 5 Ca and 2 Zr.", "The relaxed crystal is itself among the listed phases, one from the Materials Project, and the Materials Project or the COD lists a sample in its space group.", "No moments survive from a start with parallel spins.", "The band gap is direct, at the zone-boundary point k = (0, 0, 0.5). Here k is in the reciprocal axes of the conventional cell."]}, "run_times": {"relaxation_and_ground_state": ["The learned potential PET-MAD, first guess at the structure, which DFT may not use (60 atoms): 13 s on 4 vCPUs (AMD EPYC).", "r²SCAN single point, 2 runs (60 atoms): 40 s (54 k-points) and 42 s (3×3×3 k-mesh, spin-polarised) on 16 vCPUs (AMD EPYC).", "r²SCAN relaxation (60 atoms, 3×3×3 k-mesh, 6 steps): 41 s on 16 vCPUs (AMD EPYC).", "r²SCAN single point with band energies, 2 runs (60 atoms, 3×3×3 k-mesh): 43 s (bands at 13 k-points) and 1.7 min (bands at 48 k-points) on 16 vCPUs (AMD EPYC).", "Together these used 73 vCPU-minutes."]}}